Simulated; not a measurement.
{"material": "amorphous Si₀.₉Hf₀.₁O₁.₂₂N₀.₅₂ on GaN", "family": "amorphous insulators on GaN and silicon carbide", "design": {"channel": "GaN", "host": "Si", "guest": "Hf", "share": 0.1, "nitrogen": 0.3}, "what": "one periodic stack of amorphous Si₀.₉Hf₀.₁O₁.₂₂N₀.₅₂ and GaN(0001), with two interfaces", "formula": "Ga120Hf5H18N146O62Si41", "method": "Quenched from the melt with the learned potential PET-MAD, and partly relaxed in r²SCAN with the channel's inner planes held. The barriers use this stack's line-up, HSE06 edges for the channel, and dielectric-dependent PBE0 edges for the vibrating glass. The channel is two mirrored halves, whose backs are capped with hydrogen and face each other across a gap.", "check_against_measurements": {"summary": "Barriers for holes were compared with 18 photoemission values from three groups, mostly of simple oxides on GaN. A change of insulator within one group's values was 0.63 eV off, against 1.03 eV for predicting no change, but among the metal oxides alone it was hardly better than predicting no change. Barriers for electrons failed the same check (1.6 eV off, no better than no change), and oxynitrides, the interface's own dipole and the other properties are unchecked.", "properties": {"barrier for holes": {"bar": "missed, with an error in a change of 0.63 eV, where 0.5 was allowed and predicting no change gives 1.03", "least_change_taken_as_resolved": "0.65 eV"}}, "failed": {"barrier for electrons": "an error in a change of 1.63 eV, against a bar of 0.50 and 1.60 for predicting no change"}}, "known_limit": "Against 12 measured cases on GaN and SiC, ten of this method's conduction edges were within about 0.8 eV, as often high as low. MgO's was about 3 eV too low, and that of an oxide of Al and Ti 1.5 eV too high. So a change in the barrier for electrons between insulators was no better than predicting none.", "caveats": ["By our own rule, a cell is partly crystallised if its cations' strongest Bragg peak is over half a perfect crystal's. Glassy ones have 0.15 to 0.4 of it, and some lie between.", "The hybrid's gaps of these glasses can miss those of real films by about 2 eV either way. Silica's is 9.9 eV against a measured 8.9 (Afanas'ev and Stesmans, 2000), and MgO's barriers on GaN are 2.3 eV for holes and 0.1 for electrons, against a measured 1.2 and 2.8 (Supardan and colleagues, 2019)."], "against_photoemission": "This very pair wasn't compared. In the check's SiO₂ on GaN, the barrier for holes is within 0.1 eV of the median of 2 series of measurements (whose values span 1.2 eV). Nitrogen moves the valence edge, and this design may miss by another amount.", "quench_ps": 13.8, "partly_crystallised": false, "strongest_bragg_peak_of_the_cations": 0.203, "barriers_ev": {"electrons": 3.392, "holes": 0.063}, "r2scan_gap_at_one_k_point_ev": 0.904, "largest_force_left_ev_angstrom": 0.045, "structure_from_learned_potential": {"lattice_angstrom": [[9.567, 5.524, 0.0], [-9.567, 5.524, 0.0], [0.0, 0.0, 47.438]], "sites_fractional": [["Ga", 0.9963, 0.4992, 0.5929], ["Ga", 0.1616, 0.8407, 0.5906], ["Ga", 0.9995, 0.011, 0.5932], ["Ga", 0.1707, 0.3357, 0.5905], ["Ga", 0.3327, 0.6796, 0.5921], ["Ga", 0.3392, 0.1725, 0.59], ["Ga", 0.5037, 0.5048, 0.5878], ["Ga", 0.6667, 0.8322, 0.5935], ["Ga", 0.4967, 0.0057, 0.592], ["Ga", 0.6839, 0.3427, 0.5908], ["Ga", 0.8334, 0.6696, 0.589], ["Ga", 0.8182, 0.1541, 0.595], ["N", 0.1599, 0.6677, 0.5785], ["N", 0.3324, 0.004, 0.5763], ["N", 0.1699, 0.1728, 0.5768], ["N", 0.3343, 0.5082, 0.5788], ["N", 0.5033, 0.839, 0.5787], ["N", 0.5109, 0.3393, 0.5783], ["N", 0.6661, 0.67, 0.5764], ["N", 0.8315, 0.9989, 0.5783], ["N", 0.6649, 0.1688, 0.5779], ["N", 0.8414, 0.5081, 0.576], ["N", 0.9961, 0.8415, 0.5781], ["N", 0.9965, 0.3292, 0.5817], ["Ga", 0.1652, 0.6666, 0.5371], ["Ga", 0.3338, 0.0003, 0.5362], ["Ga", 0.1664, 0.1665, 0.5363], ["Ga", 0.333, 0.5016, 0.5366], ["Ga", 0.5015, 0.8345, 0.5374], ["Ga", 0.5017, 0.3332, 0.5365], ["Ga", 0.6671, 0.6684, 0.5359], ["Ga", 0.8333, 0.9996, 0.5375], ["Ga", 0.6663, 0.1661, 0.537], ["Ga", 0.8346, 0.5009, 0.5358], ["Ga", 0.0, 0.8353, 0.5369], ["Ga", 0.9983, 0.332, 0.5379], ["N", 0.0, 0.5, 0.5232], ["N", 0.1667, 0.8333, 0.5232], ["N", 0.0, 0.0, 0.5232], ["N", 0.1667, 0.3333, 0.5232], ["N", 0.3333, 0.6667, 0.5232], ["N", 0.3333, 0.1667, 0.5232], ["N", 0.5, 0.5, 0.5232], ["N", 0.6667, 0.8333, 0.5232], ["N", 0.5, 0.0, 0.5232], ["N", 0.6667, 0.3333, 0.5232], ["N", 0.8333, 0.6667, 0.5232], ["N", 0.8333, 0.1667, 0.5232], ["Ga", 0.0, 0.5, 0.482], ["Ga", 0.1667, 0.8333, 0.482], ["Ga", 0.0, 0.0, 0.482], ["Ga", 0.1667, 0.3333, 0.482], ["Ga", 0.3333, 0.6667, 0.482], ["Ga", 0.3333, 0.1667, 0.482], ["Ga", 0.5, 0.5, 0.482], ["Ga", 0.6667, 0.8333, 0.482], ["Ga", 0.5, 0.0, 0.482], ["Ga", 0.6667, 0.3333, 0.482], ["Ga", 0.8333, 0.6667, 0.482], ["Ga", 0.8333, 0.1667, 0.482], ["N", 0.1667, 0.6667, 0.4685], ["N", 0.3333, 1.0, 0.4685], ["N", 0.1667, 0.1667, 0.4685], ["N", 0.3333, 0.5, 0.4685], ["N", 0.5, 0.8333, 0.4685], ["N", 0.5, 0.3333, 0.4685], ["N", 0.6667, 0.6667, 0.4685], ["N", 0.8333, 1.0, 0.4685], ["N", 0.6667, 0.1667, 0.4685], ["N", 0.8333, 0.5, 0.4685], ["N", 0.0, 0.8333, 0.4685], ["N", 1.0, 0.3333, 0.4685], ["Ga", 0.1667, 0.6667, 0.4272], ["Ga", 0.3333, 1.0, 0.4272], ["Ga", 0.1667, 0.1667, 0.4272], ["Ga", 0.3333, 0.5, 0.4272], ["Ga", 0.5, 0.8333, 0.4272], ["Ga", 0.5, 0.3333, 0.4272], ["Ga", 0.6667, 0.6667, 0.4272], ["Ga", 0.8333, 1.0, 0.4272], ["Ga", 0.6667, 0.1667, 0.4272], ["Ga", 0.8333, 0.5, 0.4272], ["Ga", 0.0, 0.8333, 0.4272], ["Ga", 1.0, 0.3333, 0.4272], ["N", 0.0, 0.5, 0.4137], ["N", 0.1667, 0.8333, 0.4137], ["N", 0.0, 0.0, 0.4137], ["N", 0.1667, 0.3333, 0.4137], ["N", 0.3333, 0.6667, 0.4137], ["N", 0.3333, 0.1667, 0.4137], ["N", 0.5, 0.5, 0.4137], ["N", 0.6667, 0.8333, 0.4137], ["N", 0.5, 0.0, 0.4137], ["N", 0.6667, 0.3333, 0.4137], ["N", 0.8333, 0.6667, 0.4137], ["N", 0.8333, 0.1667, 0.4137], ["Ga", 0.0, 0.5, 0.3725], ["Ga", 0.1667, 0.8333, 0.3725], ["Ga", 0.0, 0.0, 0.3725], ["Ga", 0.1667, 0.3333, 0.3725], ["Ga", 0.3333, 0.6667, 0.3725], ["Ga", 0.3333, 0.1667, 0.3725], ["Ga", 0.5, 0.5, 0.3725], ["Ga", 0.6667, 0.8333, 0.3725], ["Ga", 0.5, 0.0, 0.3725], ["Ga", 0.6667, 0.3333, 0.3725], ["Ga", 0.8333, 0.6667, 0.3725], ["Ga", 0.8333, 0.1667, 0.3725], ["N", 0.1667, 0.6667, 0.359], ["N", 0.3333, 1.0, 0.359], ["N", 0.1667, 0.1667, 0.359], ["N", 0.3333, 0.5, 0.359], ["N", 0.5, 0.8333, 0.359], ["N", 0.5, 0.3333, 0.359], ["N", 0.6667, 0.6667, 0.359], ["N", 0.8333, 1.0, 0.359], ["N", 0.6667, 0.1667, 0.359], ["N", 0.8333, 0.5, 0.359], ["N", 0.0, 0.8333, 0.359], ["N", 1.0, 0.3333, 0.359], ["H", 0.3333, 1.0, 0.3375], ["H", 0.1667, 0.1667, 0.3375], ["H", 0.3333, 0.5, 0.3375], ["H", 0.5, 0.8333, 0.3375], ["H", 0.6667, 0.6667, 0.3375], ["H", 0.6667, 0.1667, 0.3375], ["H", 0.8333, 0.5, 0.3375], ["H", 0.0, 0.8333, 0.3375], ["H", 1.0, 0.3333, 0.3375], ["Ga", 0.9961, 0.4966, 0.0], ["Ga", 0.1639, 0.8312, 0.006], ["Ga", 0.9884, 0.9955, 0.0019], ["Ga", 0.1617, 0.3285, 0.9945], ["Ga", 0.3338, 0.6644, 0.0007], ["Ga", 0.3178, 0.1593, 0.0], ["Ga", 0.4956, 0.4947, 0.9966], ["Ga", 0.6603, 0.8278, 0.0008], ["Ga", 0.4949, 0.9915, 0.9991], ["Ga", 0.6636, 0.3327, 0.0062], ["Ga", 0.8251, 0.6551, 0.9986], ["Ga", 0.8329, 0.1596, 0.0056], ["N", 0.1644, 0.6634, 0.0136], ["N", 0.3322, 0.9984, 0.0134], ["N", 0.1564, 0.1662, 0.0146], ["N", 0.3275, 0.4919, 0.0115], ["N", 0.4963, 0.8308, 0.0154], ["N", 0.4924, 0.3258, 0.0126], ["N", 0.6616, 0.6589, 0.0125], ["N", 0.8224, 0.9921, 0.0167], ["N", 0.6636, 0.1629, 0.012], ["N", 0.8313, 0.4948, 0.0155], ["N", 0.9928, 0.8258, 0.0127], ["N", 0.9988, 0.3304, 0.0122], ["Ga", 0.1674, 0.6654, 0.0554], ["Ga", 0.3347, 0.0013, 0.0552], ["Ga", 0.1653, 0.168, 0.0547], ["Ga", 0.3323, 0.4978, 0.0534], ["Ga", 0.5, 0.8329, 0.0553], ["Ga", 0.4972, 0.3331, 0.0548], ["Ga", 0.6654, 0.6651, 0.054], ["Ga", 0.8319, 0.9979, 0.0567], ["Ga", 0.6655, 0.1649, 0.0556], ["Ga", 0.8346, 0.501, 0.056], ["Ga", 0.9977, 0.8323, 0.0551], ["Ga", 0.0027, 0.3341, 0.0545], ["N", 0.0, 0.5, 0.0682], ["N", 0.1667, 0.8333, 0.0682], ["N", 0.0, 0.0, 0.0682], ["N", 0.1667, 0.3333, 0.0682], ["N", 0.3333, 0.6667, 0.0682], ["N", 0.3333, 0.1667, 0.0682], ["N", 0.5, 0.5, 0.0682], ["N", 0.6667, 0.8333, 0.0682], ["N", 0.5, 0.0, 0.0682], ["N", 0.6667, 0.3333, 0.0682], ["N", 0.8333, 0.6667, 0.0682], ["N", 0.8333, 0.1667, 0.0682], ["Ga", 0.0, 0.5, 0.1095], ["Ga", 0.1667, 0.8333, 0.1095], ["Ga", 0.0, 0.0, 0.1095], ["Ga", 0.1667, 0.3333, 0.1095], ["Ga", 0.3333, 0.6667, 0.1095], ["Ga", 0.3333, 0.1667, 0.1095], ["Ga", 0.5, 0.5, 0.1095], ["Ga", 0.6667, 0.8333, 0.1095], ["Ga", 0.5, 0.0, 0.1095], ["Ga", 0.6667, 0.3333, 0.1095], ["Ga", 0.8333, 0.6667, 0.1095], ["Ga", 0.8333, 0.1667, 0.1095], ["N", 0.1667, 0.6667, 0.123], ["N", 0.3333, 1.0, 0.123], ["N", 0.1667, 0.1667, 0.123], ["N", 0.3333, 0.5, 0.123], ["N", 0.5, 0.8333, 0.123], ["N", 0.5, 0.3333, 0.123], ["N", 0.6667, 0.6667, 0.123], ["N", 0.8333, 1.0, 0.123], ["N", 0.6667, 0.1667, 0.123], ["N", 0.8333, 0.5, 0.123], ["N", 0.0, 0.8333, 0.123], ["N", 1.0, 0.3333, 0.123], ["Ga", 0.1667, 0.6667, 0.1642], ["Ga", 0.3333, 1.0, 0.1642], ["Ga", 0.1667, 0.1667, 0.1642], ["Ga", 0.3333, 0.5, 0.1642], ["Ga", 0.5, 0.8333, 0.1642], ["Ga", 0.5, 0.3333, 0.1642], ["Ga", 0.6667, 0.6667, 0.1642], ["Ga", 0.8333, 1.0, 0.1642], ["Ga", 0.6667, 0.1667, 0.1642], ["Ga", 0.8333, 0.5, 0.1642], ["Ga", 0.0, 0.8333, 0.1642], ["Ga", 1.0, 0.3333, 0.1642], ["N", 0.0, 0.5, 0.1777], ["N", 0.1667, 0.8333, 0.1777], ["N", 0.0, 0.0, 0.1777], ["N", 0.1667, 0.3333, 0.1777], ["N", 0.3333, 0.6667, 0.1777], ["N", 0.3333, 0.1667, 0.1777], ["N", 0.5, 0.5, 0.1777], ["N", 0.6667, 0.8333, 0.1777], ["N", 0.5, 0.0, 0.1777], ["N", 0.6667, 0.3333, 0.1777], ["N", 0.8333, 0.6667, 0.1777], ["N", 0.8333, 0.1667, 0.1777], ["Ga", 0.0, 0.5, 0.219], ["Ga", 0.1667, 0.8333, 0.219], ["Ga", 0.0, 0.0, 0.219], ["Ga", 0.1667, 0.3333, 0.219], ["Ga", 0.3333, 0.6667, 0.219], ["Ga", 0.3333, 0.1667, 0.219], ["Ga", 0.5, 0.5, 0.219], ["Ga", 0.6667, 0.8333, 0.219], ["Ga", 0.5, 0.0, 0.219], ["Ga", 0.6667, 0.3333, 0.219], ["Ga", 0.8333, 0.6667, 0.219], ["Ga", 0.8333, 0.1667, 0.219], ["N", 0.1667, 0.6667, 0.2325], ["N", 0.3333, 1.0, 0.2325], ["N", 0.1667, 0.1667, 0.2325], ["N", 0.3333, 0.5, 0.2325], ["N", 0.5, 0.8333, 0.2325], ["N", 0.5, 0.3333, 0.2325], ["N", 0.6667, 0.6667, 0.2325], ["N", 0.8333, 1.0, 0.2325], ["N", 0.6667, 0.1667, 0.2325], ["N", 0.8333, 0.5, 0.2325], ["N", 0.0, 0.8333, 0.2325], ["N", 1.0, 0.3333, 0.2325], ["H", 0.3333, 1.0, 0.254], ["H", 0.1667, 0.1667, 0.254], ["H", 0.3333, 0.5, 0.254], ["H", 0.5, 0.8333, 0.254], ["H", 0.6667, 0.6667, 0.254], ["H", 0.6667, 0.1667, 0.254], ["H", 0.8333, 0.5, 0.254], ["H", 0.0, 0.8333, 0.254], ["H", 1.0, 0.3333, 0.254], ["N", 0.8104, 0.1522, 0.7694], ["O", 0.59, 0.9317, 0.6705], ["N", 0.0768, 0.1468, 0.7606], ["O", 0.4862, 0.8148, 0.9157], ["Si", 0.5258, 0.7766, 0.8435], ["Hf", 0.2091, 0.1647, 0.8833], ["Si", 0.8083, 0.933, 0.9429], ["N", 0.0986, 0.9402, 0.819], ["Si", 0.2705, 0.7543, 0.8196], ["Si", 0.3158, 0.8609, 0.6408], ["Si", 0.4115, 0.1544, 0.7842], ["O", 0.2407, 0.5115, 0.679], ["Si", 0.9763, 0.1314, 0.6584], ["Si", 0.1357, 0.8867, 0.7867], ["Si", 0.7002, 0.3101, 0.6958], ["N", 0.6568, 0.8462, 0.962], ["O", 0.9663, 0.5516, 0.8283], ["Si", 0.733, 0.2545, 0.8557], ["N", 0.7711, 0.4218, 0.8659], ["O", 0.2384, 0.4071, 0.763], ["Si", 0.5683, 0.1569, 0.7326], ["O", 0.7885, 0.6146, 0.6258], ["N", 0.6697, 0.7797, 0.6333], ["Si", 0.1815, 0.0383, 0.6409], ["Si", 0.367, 0.3513, 0.6429], ["Si", 0.3922, 0.2975, 0.8266], ["O", 0.4931, 0.9688, 0.9609], ["O", 0.7062, 0.2172, 0.8214], ["O", 0.5258, 0.6004, 0.9126], ["O", 0.6463, 0.9669, 0.7977], ["Si", 0.3376, 0.8498, 0.7154], ["O", 0.7451, 0.5855, 0.8282], ["N", 0.1063, 0.0532, 0.9178], ["Si", 0.9036, 0.5549, 0.9434], ["O", 0.9953, 0.5082, 0.9624], ["N", 0.0373, 0.0591, 0.6325], ["Si", 0.6909, 0.3569, 0.898], ["N", 0.0549, 0.128, 0.8542], ["O", 0.4344, 0.8265, 0.8252], ["N", 0.1437, 0.2939, 0.9542], ["Si", 0.8884, 0.3935, 0.652], ["Hf", 0.275, 0.5155, 0.7205], ["O", 0.6941, 0.6301, 0.778], ["O", 0.2131, 0.229, 0.8079], ["Si", 0.1045, 0.856, 0.8493], ["Si", 0.7137, 0.924, 0.6523], ["O", 0.2096, 0.7959, 0.8463], ["Si", 0.6284, 0.5953, 0.8101], ["O", 0.1806, 0.8309, 0.7196], ["O", 0.798, 0.5822, 0.9633], ["O", 0.4795, 0.452, 0.8124], ["N", 0.3252, 0.1955, 0.6293], ["O", 0.5754, 0.3905, 0.9106], ["Hf", 0.6785, 0.0384, 0.8923], ["O", 0.1993, 0.7846, 0.7925], ["O", 0.391, 0.2753, 0.7677], ["O", 0.5642, 0.1618, 0.7708], ["O", 0.2332, 0.3866, 0.6331], ["O", 0.4362, 0.4767, 0.7215], ["Si", 0.1362, 0.435, 0.6538], ["Si", 0.8312, 0.6171, 0.6925], ["Si", 0.9892, 0.9792, 0.75], ["N", 0.7403, 0.0622, 0.6301], ["Si", 0.1972, 0.3774, 0.9223], ["O", 0.1028, 0.1956, 0.6823], ["O", 0.8014, 0.3618, 0.6229], ["O", 0.3175, 0.7245, 0.629], ["O", 0.2205, 0.5917, 0.8177], ["N", 0.9513, 0.7349, 0.865], ["O", 0.0022, 0.4062, 0.7903], ["N", 0.1807, 0.8868, 0.6294], ["O", 0.4091, 0.3564, 0.6749], ["Si", 0.4218, 0.6539, 0.9016], ["O", 0.3702, 0.6905, 0.9634], ["O", 0.1729, 0.9697, 0.8747], ["Si", 0.6829, 0.1312, 0.7921], ["O", 0.7335, 0.2332, 0.7221], ["N", 0.1904, 0.0121, 0.6763], ["N", 0.4644, 0.9989, 0.7242], ["O", 0.2663, 0.5428, 0.9147], ["N", 0.97, 0.289, 0.657], ["Hf", 0.0094, 0.3034, 0.758], ["O", 0.282, 0.2063, 0.7187], ["Si", 0.6733, 0.6334, 0.6424], ["O", 0.7901, 0.0504, 0.9252], ["Si", 0.0593, 0.0742, 0.8212], ["N", 0.8078, 0.8925, 0.7554], ["O", 0.6673, 0.2098, 0.668], ["O", 0.4874, 0.4514, 0.9595], ["Si", 0.4314, 0.3404, 0.7085], ["N", 0.9535, 0.0116, 0.9646], ["O", 0.5989, 0.7141, 0.823], ["Si", 0.8597, 0.5773, 0.8481], ["O", 0.062, 0.3789, 0.8443], ["N", 0.8309, 0.4606, 0.682], ["O", 0.0255, 0.9792, 0.7171], ["O", 0.701, 0.6198, 0.6759], ["O", 0.8093, 0.6497, 0.7261], ["N", 0.9942, 0.8365, 0.7656], ["Si", 0.7922, 0.9953, 0.7811], ["N", 0.5581, 0.2959, 0.7143], ["Si", 0.2396, 0.266, 0.7717], ["Si", 0.0042, 0.2445, 0.8644], ["Si", 0.8156, 0.7338, 0.7563], ["O", 0.8227, 0.8311, 0.9199], ["O", 0.8484, 0.9924, 0.6734], ["O", 0.8121, 0.4218, 0.9225], ["Si", 0.488, 0.4505, 0.9258], ["O", 0.6386, 0.9026, 0.8623], ["O", 0.3423, 0.7139, 0.725], ["O", 0.2709, 0.0189, 0.7721], ["O", 0.0062, 0.7025, 0.9279], ["O", 0.0536, 0.519, 0.6396], ["Si", 0.1418, 0.8481, 0.6873], ["N", 0.4648, 0.011, 0.6318], ["O", 0.2797, 0.828, 0.6761], ["O", 0.4213, 0.6638, 0.8678], ["O", 0.5109, 0.4943, 0.6301], ["N", 0.4304, 0.1766, 0.8181], ["O", 0.982, 0.7361, 0.681], ["Si", 0.6107, 0.0641, 0.6504], ["O", 0.9099, 0.0266, 0.8064], ["O", 0.243, 0.1087, 0.9653], ["N", 0.8353, 0.1886, 0.8677], ["O", 0.3654, 0.3086, 0.8591], ["O", 0.3255, 0.342, 0.9145], ["O", 0.0684, 0.4177, 0.7248], ["Hf", 0.9927, 0.8428, 0.9047], ["Si", 0.1153, 0.1186, 0.9497], ["Si", 0.5017, 0.8313, 0.951], ["O", 0.0956, 0.2911, 0.8951], ["Si", 0.0571, 0.4783, 0.8201], ["Si", 0.1517, 0.102, 0.6995], ["N", 0.6179, 0.1857, 0.886]]}, "structure_after_r2scan": {"lattice_angstrom": [[9.567, 5.524, 0.0], [-9.567, 5.524, 0.0], [0.0, 0.0, 47.438]], "sites_fractional": [["Ga", 0.9899, 0.4933, 0.5921], ["Ga", 0.1648, 0.8395, 0.5911], ["Ga", 0.0041, 0.0114, 0.5935], ["Ga", 0.175, 0.337, 0.5916], ["Ga", 0.3347, 0.6793, 0.5921], ["Ga", 0.3413, 0.1723, 0.5903], ["Ga", 0.507, 0.5068, 0.5887], ["Ga", 0.6699, 0.8334, 0.5939], ["Ga", 0.5, 0.0063, 0.5921], ["Ga", 0.6845, 0.3446, 0.5895], ["Ga", 0.836, 0.6709, 0.5888], ["Ga", 0.8251, 0.156, 0.595], ["N", 0.1591, 0.6646, 0.579], ["N", 0.3356, 0.0044, 0.5763], ["N", 0.1733, 0.1742, 0.5769], ["N", 0.3375, 0.5089, 0.579], ["N", 0.5066, 0.8402, 0.5786], ["N", 0.5116, 0.3405, 0.5781], ["N", 0.6682, 0.6712, 0.5765], ["N", 0.8352, 0.999, 0.5784], ["N", 0.67, 0.1719, 0.5784], ["N", 0.8394, 0.508, 0.5749], ["N", 0.0001, 0.8419, 0.5781], ["N", 0.001, 0.3287, 0.5809], ["Ga", 0.165, 0.6662, 0.5375], ["Ga", 0.334, 0.0005, 0.5363], ["Ga", 0.1666, 0.1669, 0.5366], ["Ga", 0.3332, 0.5015, 0.537], ["Ga", 0.502, 0.8347, 0.5375], ["Ga", 0.5014, 0.3335, 0.5365], ["Ga", 0.6672, 0.6685, 0.5361], ["Ga", 0.8337, 0.9993, 0.5377], ["Ga", 0.6669, 0.1664, 0.5371], ["Ga", 0.8343, 0.5011, 0.5352], ["Ga", 0.0006, 0.8356, 0.5371], ["Ga", 0.9995, 0.3317, 0.538], ["N", 0.0, 0.5, 0.5232], ["N", 0.1667, 0.8333, 0.5232], ["N", 0.0, 0.0, 0.5232], ["N", 0.1667, 0.3333, 0.5232], ["N", 0.3333, 0.6667, 0.5232], ["N", 0.3333, 0.1667, 0.5232], ["N", 0.5, 0.5, 0.5232], ["N", 0.6667, 0.8333, 0.5232], ["N", 0.5, 0.0, 0.5232], ["N", 0.6667, 0.3333, 0.5232], ["N", 0.8333, 0.6667, 0.5232], ["N", 0.8333, 0.1667, 0.5232], ["Ga", 0.0, 0.5, 0.482], ["Ga", 0.1667, 0.8333, 0.482], ["Ga", 0.0, 0.0, 0.482], ["Ga", 0.1667, 0.3333, 0.482], ["Ga", 0.3333, 0.6667, 0.482], ["Ga", 0.3333, 0.1667, 0.482], ["Ga", 0.5, 0.5, 0.482], ["Ga", 0.6667, 0.8333, 0.482], ["Ga", 0.5, 0.0, 0.482], ["Ga", 0.6667, 0.3333, 0.482], ["Ga", 0.8333, 0.6667, 0.482], ["Ga", 0.8333, 0.1667, 0.482], ["N", 0.1667, 0.6667, 0.4685], ["N", 0.3333, 1.0, 0.4685], ["N", 0.1667, 0.1667, 0.4685], ["N", 0.3333, 0.5, 0.4685], ["N", 0.5, 0.8333, 0.4685], ["N", 0.5, 0.3333, 0.4685], ["N", 0.6667, 0.6667, 0.4685], ["N", 0.8333, 1.0, 0.4685], ["N", 0.6667, 0.1667, 0.4685], ["N", 0.8333, 0.5, 0.4685], ["N", 0.0, 0.8333, 0.4685], ["N", 1.0, 0.3333, 0.4685], ["Ga", 0.1667, 0.6667, 0.4272], ["Ga", 0.3333, 1.0, 0.4272], ["Ga", 0.1667, 0.1667, 0.4272], ["Ga", 0.3333, 0.5, 0.4272], ["Ga", 0.5, 0.8333, 0.4272], ["Ga", 0.5, 0.3333, 0.4272], ["Ga", 0.6667, 0.6667, 0.4272], ["Ga", 0.8333, 1.0, 0.4272], ["Ga", 0.6667, 0.1667, 0.4272], ["Ga", 0.8333, 0.5, 0.4272], ["Ga", 0.0, 0.8333, 0.4272], ["Ga", 1.0, 0.3333, 0.4272], ["N", 0.0, 0.5, 0.4137], ["N", 0.1667, 0.8333, 0.4137], ["N", 0.0, 0.0, 0.4137], ["N", 0.1667, 0.3333, 0.4137], ["N", 0.3333, 0.6667, 0.4137], ["N", 0.3333, 0.1667, 0.4137], ["N", 0.5, 0.5, 0.4137], ["N", 0.6667, 0.8333, 0.4137], ["N", 0.5, 0.0, 0.4137], ["N", 0.6667, 0.3333, 0.4137], ["N", 0.8333, 0.6667, 0.4137], ["N", 0.8333, 0.1667, 0.4137], ["Ga", 0.0, 0.5, 0.3725], ["Ga", 0.1667, 0.8333, 0.3725], ["Ga", 0.0, 0.0, 0.3725], ["Ga", 0.1667, 0.3333, 0.3725], ["Ga", 0.3333, 0.6667, 0.3725], ["Ga", 0.3333, 0.1667, 0.3725], ["Ga", 0.5, 0.5, 0.3725], ["Ga", 0.6667, 0.8333, 0.3725], ["Ga", 0.5, 0.0, 0.3725], ["Ga", 0.6667, 0.3333, 0.3725], ["Ga", 0.8333, 0.6667, 0.3725], ["Ga", 0.8333, 0.1667, 0.3725], ["N", 0.1667, 0.6667, 0.359], ["N", 0.3333, 1.0, 0.359], ["N", 0.1667, 0.1667, 0.359], ["N", 0.3333, 0.5, 0.359], ["N", 0.5, 0.8333, 0.359], ["N", 0.5, 0.3333, 0.359], ["N", 0.6667, 0.6667, 0.359], ["N", 0.8333, 1.0, 0.359], ["N", 0.6667, 0.1667, 0.359], ["N", 0.8333, 0.5, 0.359], ["N", 0.0, 0.8333, 0.359], ["N", 1.0, 0.3333, 0.359], ["H", 0.3333, 1.0, 0.3375], ["H", 0.1667, 0.1667, 0.3375], ["H", 0.3333, 0.5, 0.3375], ["H", 0.5, 0.8333, 0.3375], ["H", 0.6667, 0.6667, 0.3375], ["H", 0.6667, 0.1667, 0.3375], ["H", 0.8333, 0.5, 0.3375], ["H", 0.0, 0.8333, 0.3375], ["H", 1.0, 0.3333, 0.3375], ["Ga", 0.9979, 0.4975, 0.9998], ["Ga", 0.1657, 0.8319, 0.0051], ["Ga", 0.991, 0.9969, 0.0014], ["Ga", 0.164, 0.3295, 0.9937], ["Ga", 0.3359, 0.6655, 0.0002], ["Ga", 0.3197, 0.1602, 0.9997], ["Ga", 0.4974, 0.4954, 0.9964], ["Ga", 0.6626, 0.8286, 0.0003], ["Ga", 0.4969, 0.9919, 0.9986], ["Ga", 0.6654, 0.3339, 0.0052], ["Ga", 0.8266, 0.6551, 0.9984], ["Ga", 0.8354, 0.1594, 0.0043], ["N", 0.1666, 0.6646, 0.0135], ["N", 0.3341, 0.999, 0.0133], ["N", 0.1584, 0.1673, 0.0144], ["N", 0.3296, 0.4931, 0.0113], ["N", 0.4986, 0.8315, 0.0153], ["N", 0.4941, 0.3264, 0.0126], ["N", 0.6633, 0.6591, 0.0125], ["N", 0.8245, 0.9927, 0.0165], ["N", 0.6659, 0.1638, 0.0117], ["N", 0.8329, 0.4951, 0.0154], ["N", 0.9947, 0.8264, 0.0126], ["N", 0.0006, 0.3309, 0.012], ["Ga", 0.1677, 0.6658, 0.055], ["Ga", 0.3348, 0.0013, 0.0548], ["Ga", 0.1654, 0.1683, 0.0544], ["Ga", 0.3324, 0.4977, 0.053], ["Ga", 0.5002, 0.8329, 0.055], ["Ga", 0.4975, 0.3332, 0.0545], ["Ga", 0.6655, 0.6652, 0.0537], ["Ga", 0.8319, 0.998, 0.0563], ["Ga", 0.6659, 0.165, 0.055], ["Ga", 0.8346, 0.5009, 0.0557], ["Ga", 0.9979, 0.8323, 0.0547], ["Ga", 0.0026, 0.3339, 0.0541], ["N", 0.0, 0.5, 0.0682], ["N", 0.1667, 0.8333, 0.0682], ["N", 0.0, 0.0, 0.0682], ["N", 0.1667, 0.3333, 0.0682], ["N", 0.3333, 0.6667, 0.0682], ["N", 0.3333, 0.1667, 0.0682], ["N", 0.5, 0.5, 0.0682], ["N", 0.6667, 0.8333, 0.0682], ["N", 0.5, 0.0, 0.0682], ["N", 0.6667, 0.3333, 0.0682], ["N", 0.8333, 0.6667, 0.0682], ["N", 0.8333, 0.1667, 0.0682], ["Ga", 0.0, 0.5, 0.1095], ["Ga", 0.1667, 0.8333, 0.1095], ["Ga", 0.0, 0.0, 0.1095], ["Ga", 0.1667, 0.3333, 0.1095], ["Ga", 0.3333, 0.6667, 0.1095], ["Ga", 0.3333, 0.1667, 0.1095], ["Ga", 0.5, 0.5, 0.1095], ["Ga", 0.6667, 0.8333, 0.1095], ["Ga", 0.5, 0.0, 0.1095], ["Ga", 0.6667, 0.3333, 0.1095], ["Ga", 0.8333, 0.6667, 0.1095], ["Ga", 0.8333, 0.1667, 0.1095], ["N", 0.1667, 0.6667, 0.123], ["N", 0.3333, 1.0, 0.123], ["N", 0.1667, 0.1667, 0.123], ["N", 0.3333, 0.5, 0.123], ["N", 0.5, 0.8333, 0.123], ["N", 0.5, 0.3333, 0.123], ["N", 0.6667, 0.6667, 0.123], ["N", 0.8333, 1.0, 0.123], ["N", 0.6667, 0.1667, 0.123], ["N", 0.8333, 0.5, 0.123], ["N", 0.0, 0.8333, 0.123], ["N", 1.0, 0.3333, 0.123], ["Ga", 0.1667, 0.6667, 0.1642], ["Ga", 0.3333, 1.0, 0.1642], ["Ga", 0.1667, 0.1667, 0.1642], ["Ga", 0.3333, 0.5, 0.1642], ["Ga", 0.5, 0.8333, 0.1642], ["Ga", 0.5, 0.3333, 0.1642], ["Ga", 0.6667, 0.6667, 0.1642], ["Ga", 0.8333, 1.0, 0.1642], ["Ga", 0.6667, 0.1667, 0.1642], ["Ga", 0.8333, 0.5, 0.1642], ["Ga", 0.0, 0.8333, 0.1642], ["Ga", 1.0, 0.3333, 0.1642], ["N", 0.0, 0.5, 0.1777], ["N", 0.1667, 0.8333, 0.1777], ["N", 0.0, 0.0, 0.1777], ["N", 0.1667, 0.3333, 0.1777], ["N", 0.3333, 0.6667, 0.1777], ["N", 0.3333, 0.1667, 0.1777], ["N", 0.5, 0.5, 0.1777], ["N", 0.6667, 0.8333, 0.1777], ["N", 0.5, 0.0, 0.1777], ["N", 0.6667, 0.3333, 0.1777], ["N", 0.8333, 0.6667, 0.1777], ["N", 0.8333, 0.1667, 0.1777], ["Ga", 0.0, 0.5, 0.219], ["Ga", 0.1667, 0.8333, 0.219], ["Ga", 0.0, 0.0, 0.219], ["Ga", 0.1667, 0.3333, 0.219], ["Ga", 0.3333, 0.6667, 0.219], ["Ga", 0.3333, 0.1667, 0.219], ["Ga", 0.5, 0.5, 0.219], ["Ga", 0.6667, 0.8333, 0.219], ["Ga", 0.5, 0.0, 0.219], ["Ga", 0.6667, 0.3333, 0.219], ["Ga", 0.8333, 0.6667, 0.219], ["Ga", 0.8333, 0.1667, 0.219], ["N", 0.1667, 0.6667, 0.2325], ["N", 0.3333, 1.0, 0.2325], ["N", 0.1667, 0.1667, 0.2325], ["N", 0.3333, 0.5, 0.2325], ["N", 0.5, 0.8333, 0.2325], ["N", 0.5, 0.3333, 0.2325], ["N", 0.6667, 0.6667, 0.2325], ["N", 0.8333, 1.0, 0.2325], ["N", 0.6667, 0.1667, 0.2325], ["N", 0.8333, 0.5, 0.2325], ["N", 0.0, 0.8333, 0.2325], ["N", 1.0, 0.3333, 0.2325], ["H", 0.3333, 1.0, 0.254], ["H", 0.1667, 0.1667, 0.254], ["H", 0.3333, 0.5, 0.254], ["H", 0.5, 0.8333, 0.254], ["H", 0.6667, 0.6667, 0.254], ["H", 0.6667, 0.1667, 0.254], ["H", 0.8333, 0.5, 0.254], ["H", 0.0, 0.8333, 0.254], ["H", 1.0, 0.3333, 0.254], ["N", 0.8333, 0.1619, 0.7701], ["O", 0.6008, 0.9387, 0.6704], ["N", 0.0956, 0.1527, 0.7609], ["O", 0.4918, 0.8162, 0.9154], ["Si", 0.5404, 0.7791, 0.8435], ["Hf", 0.2221, 0.168, 0.8832], ["Si", 0.8123, 0.9351, 0.9425], ["N", 0.1165, 0.943, 0.8195], ["Si", 0.2847, 0.7556, 0.8207], ["Si", 0.3252, 0.863, 0.641], ["Si", 0.4289, 0.1563, 0.7843], ["O", 0.2778, 0.506, 0.681], ["Si", 0.991, 0.135, 0.6589], ["Si", 0.152, 0.8878, 0.7872], ["Si", 0.7143, 0.3119, 0.6952], ["N", 0.6601, 0.8464, 0.9616], ["O", 0.982, 0.5539, 0.8293], ["Si", 0.7461, 0.2602, 0.8556], ["N", 0.782, 0.4266, 0.8659], ["O", 0.2592, 0.4126, 0.7641], ["Si", 0.5867, 0.1608, 0.7326], ["O", 0.796, 0.6179, 0.6254], ["N", 0.6808, 0.785, 0.6337], ["Si", 0.1914, 0.0394, 0.6414], ["Si", 0.3801, 0.3538, 0.6438], ["Si", 0.4108, 0.2987, 0.8269], ["O", 0.4964, 0.9696, 0.9606], ["O", 0.725, 0.2255, 0.8212], ["O", 0.5345, 0.6035, 0.9129], ["O", 0.663, 0.9737, 0.7971], ["Si", 0.353, 0.8541, 0.7158], ["O", 0.7651, 0.5926, 0.8276], ["N", 0.1109, 0.0572, 0.9174], ["Si", 0.9093, 0.5584, 0.9432], ["O", 0.001, 0.5122, 0.9624], ["N", 0.0462, 0.0594, 0.6325], ["Si", 0.6991, 0.3599, 0.8976], ["N", 0.0663, 0.1266, 0.8544], ["O", 0.4498, 0.8284, 0.8248], ["N", 0.1495, 0.2981, 0.9534], ["Si", 0.9232, 0.4138, 0.6542], ["Hf", 0.3026, 0.5227, 0.7226], ["O", 0.7083, 0.6346, 0.778], ["O", 0.2309, 0.2302, 0.8084], ["Si", 0.1215, 0.86, 0.8501], ["Si", 0.725, 0.931, 0.6526], ["O", 0.2279, 0.8011, 0.8475], ["Si", 0.6448, 0.5989, 0.8103], ["O", 0.1944, 0.831, 0.7201], ["O", 0.8016, 0.5826, 0.9632], ["O", 0.4971, 0.454, 0.8127], ["N", 0.3339, 0.1977, 0.6294], ["O", 0.5839, 0.3933, 0.9107], ["Hf", 0.6876, 0.0436, 0.8919], ["O", 0.2118, 0.7828, 0.7934], ["O", 0.4065, 0.2758, 0.7677], ["O", 0.5826, 0.1654, 0.7704], ["O", 0.2474, 0.39, 0.6339], ["O", 0.4613, 0.4819, 0.7222], ["Si", 0.1595, 0.4379, 0.6577], ["Si", 0.8454, 0.6209, 0.6933], ["Si", 0.0077, 0.9846, 0.7507], ["N", 0.7494, 0.0677, 0.63], ["Si", 0.2055, 0.381, 0.9213], ["O", 0.121, 0.1966, 0.6817], ["O", 0.8527, 0.3959, 0.6228], ["O", 0.3311, 0.7304, 0.6285], ["O", 0.235, 0.5929, 0.8197], ["N", 0.9672, 0.7392, 0.8654], ["O", 0.0252, 0.4318, 0.7872], ["N", 0.1893, 0.888, 0.6295], ["O", 0.4317, 0.3575, 0.675], ["Si", 0.4312, 0.657, 0.9012], ["O", 0.3731, 0.6923, 0.9631], ["O", 0.1875, 0.9739, 0.8756], ["Si", 0.7028, 0.1388, 0.792], ["O", 0.7489, 0.23, 0.7203], ["N", 0.2043, 0.0131, 0.6766], ["N", 0.4781, 0.0056, 0.7232], ["O", 0.2751, 0.5466, 0.914], ["N", 0.9896, 0.2945, 0.6578], ["Hf", 0.031, 0.3132, 0.7579], ["O", 0.3002, 0.2115, 0.7185], ["Si", 0.6847, 0.6383, 0.6431], ["O", 0.793, 0.0529, 0.9255], ["Si", 0.075, 0.075, 0.8213], ["N", 0.8257, 0.8991, 0.7556], ["O", 0.6732, 0.2177, 0.6663], ["O", 0.494, 0.452, 0.9596], ["Si", 0.4512, 0.344, 0.709], ["N", 0.9567, 0.0177, 0.9644], ["O", 0.615, 0.7173, 0.8233], ["Si", 0.8753, 0.582, 0.8483], ["O", 0.0637, 0.3627, 0.8394], ["N", 0.8462, 0.4652, 0.6826], ["O", 0.0434, 0.9841, 0.7177], ["O", 0.7157, 0.6232, 0.6761], ["O", 0.8243, 0.6555, 0.7265], ["N", 0.011, 0.8403, 0.766], ["Si", 0.8103, 0.0023, 0.7811], ["N", 0.5777, 0.3008, 0.7148], ["Si", 0.2568, 0.2688, 0.7726], ["Si", 0.014, 0.2433, 0.8631], ["Si", 0.8314, 0.7399, 0.7568], ["O", 0.8299, 0.8346, 0.9197], ["O", 0.86, 0.9982, 0.6735], ["O", 0.8201, 0.4262, 0.9223], ["Si", 0.4963, 0.4531, 0.9258], ["O", 0.6507, 0.9056, 0.8626], ["O", 0.3629, 0.7204, 0.7247], ["O", 0.2892, 0.0186, 0.7726], ["O", 0.012, 0.7078, 0.9285], ["O", 0.0907, 0.5379, 0.6489], ["Si", 0.1548, 0.8493, 0.688], ["N", 0.4727, 0.0142, 0.6316], ["O", 0.2919, 0.8299, 0.6761], ["O", 0.4342, 0.6653, 0.8674], ["O", 0.5219, 0.4985, 0.6303], ["N", 0.4526, 0.1813, 0.818], ["O", 0.995, 0.7396, 0.681], ["Si", 0.619, 0.0694, 0.6503], ["O", 0.9267, 0.0292, 0.8063], ["O", 0.2449, 0.1092, 0.9652], ["N", 0.8473, 0.1939, 0.8683], ["O", 0.3808, 0.3074, 0.8593], ["O", 0.3343, 0.3456, 0.9144], ["O", 0.0944, 0.42, 0.7238], ["Hf", 0.0012, 0.8475, 0.9046], ["Si", 0.1193, 0.1222, 0.9491], ["Si", 0.5054, 0.8324, 0.9506], ["O", 0.1087, 0.2981, 0.8935], ["Si", 0.0704, 0.4816, 0.8189], ["Si", 0.1693, 0.1054, 0.6999], ["N", 0.6271, 0.1897, 0.8853]]}, "definitions": "The barrier for holes is the channel's valence edge less the insulator's, and that for electrons is the insulator's conduction edge less the channel's. By our own rule, the glass's valence edge passes over one filled level for every 20 anions, which in oxides usually puts it 0.2 to 0.7 eV under the highest, and with nitrogen can put it further. Its conduction edge passes over up to as many empty levels that are spread over fewer than ten atoms.", "run_times": ["r²SCAN and HSE06 on the channel's crystal (4 atoms): 11 s on 16 vCPUs (Intel Xeon).", "melt, quench and vibrations of the glass with PET-MAD, 6 runs (115 atoms): 2,999 to 3,177 s each on 4 vCPUs (AMD EPYC).", "r²SCAN relaxation of the glass in the DFT code, 6 runs (115 atoms): 207 to 799 s each on 16 vCPUs (Intel Xeon).", "levels of the glass in the DFT code, once with HSE06 and twice with dielectric-dependent PBE0, 6 runs (115 atoms): 169 to 432 s each on 16 vCPUs (AMD EPYC, Intel Xeon).", "melt and quench of the insulator on the channel with PET-MAD, 10 runs (302 atoms): 1,277 to 2,141 s each on 16 vCPUs (AMD EPYC).", "r²SCAN relaxation of the stack in the DFT code, 10 runs (392 atoms): 553 to 1,207 s each on 16 vCPUs (Intel Xeon)."]}